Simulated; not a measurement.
{"formula": "TlAlW2O8", "space_group": "P-3m1", "property": "effective masses", "method": {"name": "r²SCAN without spin–orbit coupling or phonons, as the bare bands' conductivity masses, averaged over each edge's carriers at 300 K", "program": "The DFT code and BoltzTraP2 26.3.1"}, "notes": ["A carrier's mass is the harmonic mean over directions.", "The distance to the next band is the least at one k-point, among the states within 0.1 eV of the edge.", "Spin–orbit coupling on its heavy atoms can change the masses markedly.", "Coordinates of k are in the reciprocal axes of the conventional cell.", "The remaining notes are on the crystal's structure and ground state.", "In a wide-gap oxide of Ti, V, Nb, Ta, Mo or W, the gap in r²SCAN is typically 0 to 15% below the measured edge of absorption, by our tests.", "With spin–orbit coupling a gap in r²SCAN is usually too narrow, so it needn't be nearer the real one than the gap without."], "caution": "Some of these results are doubtful; see the notes after them.", "structure": {"cell": {"a": 5.582, "c": 7.377}, "sites": [["Tl", "1a", 0, 0, 0], ["Al", "1b", 0, 0, 0.5], ["W", "2d", "1/3", "2/3", 0.2743], ["O", "2d", "1/3", "2/3", 0.0382], ["O", "6i", 0.1579, 0.8421, 0.35]], "relaxed_in": "r²SCAN", "starting_structure": "a calculated one from the Alexandria database"}, "values": {"electron_mass_mₑ": 4.1, "electron_masses_by_direction_mₑ": {"in the ab plane": 3.5, "along c": 6.5}, "electron_density_of_states_mass_mₑ": 14, "effective_density_of_conduction_states_at_300_K_per_cm3": 1.3e+21, "conduction_bottom_at": "near k = (0.03, 0.11, 0.17)", "distance_to_the_next_conduction_band_eV": 0.0, "hole_mass_mₑ": 3.2, "hole_masses_by_direction_mₑ": {"in the ab plane": 3.0, "along c": 3.7}, "hole_density_of_states_mass_mₑ": 9.3, "effective_density_of_valence_states_at_300_K_per_cm3": 7.1e+20, "valence_top_at": "M", "distance_to_the_next_valence_band_eV": 0.03}, "ground_state": {"method": "r²SCAN", "program": "dft", "energy_above_hull_meV_per_atom": 18, "magnetic_order": "none"}, "notes_on_the_results": {"notes": ["HSE06 puts the valence top at H, so the holes' masses may differ from these."], "on_the_method": {"known_error": "We have no test on bands as narrow as its electrons' and holes', whose masses depend strongly on the functional, and whose real carriers often hop as small polarons."}}, "run_times": {"this_property": ["r²SCAN single point with band energies, 2 runs (12 atoms, 48 k-points): 6 s (bands at 2 k-points) and 10 s (bands at 38 k-points) on 4 vCPUs (Intel Xeon).", "r²SCAN single point with band energies, 4 runs (12 atoms, 48 k-points): from 5 s (bands at 225 k-points) to 12 s (bands at 320 k-points) on 16 vCPUs, summing to 37 s.", "BoltzTraP2, band interpolation and Boltzmann transport (12 atoms, 9 bands, 490 irreducible k-points): 6 s on 4 vCPUs (AMD EPYC).", "Together these used 11 vCPU-minutes."]}}